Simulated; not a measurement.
{"formula": "LaCm3O4Cl4", "space_group": "Amm2", "property": "relaxed structure and formation energy", "method": {"name": "r²SCAN", "program": "dft", "known_error": "On compounds of Pa to Cm in our tests, with or without rVV10, it missed over 50 measured formation enthalpies by 0.07 to 0.08 eV per atom and 147 volumes by 2.2% on average."}, "notes": ["DFT took every step of the relaxation. No distortion of lower symmetry was looked for, except any that an order of spins or orbitals brings, so the crystal may be unstable against one.", "The values with spin–orbit coupling rest on a further run, with no atom moved and the spins started along c. All the others leave it out. With Pa to Cm we haven't tested the coupling's effect on the formation energy against measurement, and it can differ much between functionals and between programs.", "The hull is built from a list of measured and predicted phases of these elements, in the same method. Most of those were relaxed by a learned potential and then loosely by DFT, which in a few left the potential's cell as it was.", "In our tests the cohesive energies of Th to Cm missed by up to 1 eV per atom.", "The density takes Cm's mass number as 247.", "A label such as Cm1 counts that element's sites, in the structure's order.", "Our list of phases has no other structure of this formula, so none was compared.", "Nearly all the compounds of Cm from which the hull is built are copies of like elements' compounds, so a missing competing phase is likelier than usual.", "Curium has no stable isotope, so this crystal is radioactive.", "Its gap is called direct or indirect in the zone of the magnetic cell, which is twice as large as the crystal's primitive cell and folds its bands.", "The gap in r²SCAN is typically 20 to 30% too narrow, by our tests.", "With spin–orbit coupling a gap in r²SCAN is usually too narrow, so it needn't be nearer the real one than the gap without.", "r²SCAN can choose the wrong magnetic order, or give one to a crystal that really has none."], "structure": {"cell": {"a": 4.023, "b": 8.037, "c": 13.722}, "sites": [["La", "2a", 0, 0, 0], ["Cm", "2a", 0, 0, 0.4953], ["Cm", "4e", 0.5, 0.2501, 0.8231], ["O", "2b", 0.5, 0, 0.4096], ["O", "2b", 0.5, 0, 0.9084], ["O", "4d", 0, 0.2466, 0.4089], ["Cl", "2a", 0, 0, 0.2267], ["Cl", "2a", 0, 0, 0.7259], ["Cl", "4e", 0.5, 0.2458, 0.5958]], "relaxed_in": "r²SCAN", "before_relaxation": {"source": "a guess, made by putting other elements into another crystal's structure, with its cell estimated from like compounds, by learned potentials and a fit to DFT's volumes", "space_group": "Amm2", "cell": {"a": 4.008, "b": 8.014, "c": 13.917}, "sites": [["La", "2a", 0, 0, 0], ["Cm", "2a", 0, 0, 0.49], ["Cm", "4e", 0.5, 0.2491, 0.8246], ["O", "2b", 0.5, 0, 0.4066], ["O", "2b", 0.5, 0, 0.908], ["O", "4d", 0, 0.2457, 0.4072], ["Cl", "2a", 0, 0, 0.2248], ["Cl", "2a", 0, 0, 0.7283], ["Cl", "4e", 0.5, 0.2389, 0.5941]]}}, "values": {"formation_energy_eV_per_atom": -3.324, "energy_above_hull_meV_per_atom": 4, "cohesive_energy_eV_per_atom": 5.98, "band_gap_eV": 3.81, "gap_is_direct": false, "least_direct_gap_eV": 4.06, "density_g_per_cm3": 8.13, "volume_Å3_per_atom": 18.48, "magnetic_order": "antiferromagnetic", "kind_of_order_is_decided_in_this_method": true, "net_moment_μB_per_formula_unit": 0.0, "formation_energy_with_spin_orbit_eV_per_atom": -3.304, "band_gap_with_spin_orbit_eV": 3.45, "dimensions_of_bonding": 3, "is_polar": true, "nearest_neighbours_Å": {"Cm–O": 2.31, "La–O": 2.37, "La–Cl": 3.11, "Cm–Cl": 3.12}, "neighbours": {"La": "4 O (2 at 2.37 and 2 at 2.39 Å) and 5 Cl (1 at 3.11 and 4 at 3.15 Å) [1 more Cl at 3.76 Å]", "Cm1 and Cm2": "4 O at 2.31 to 2.33 Å and 5 Cl at 3.12 to 3.16 Å [1 more Cl at 3.69 to 3.74 Å]", "O1": "4 Cm at 2.33 Å", "O2": "2 Cm at 2.33 Å and 2 La at 2.37 Å", "O3": "3 Cm (1 at 2.31 and 2 at 2.33 Å) and 1 La at 2.39 Å", "Cl1": "1 La at 3.11 Å and 4 Cm at 3.13 Å", "Cl2": "5 Cm (4 at 3.14 and 1 at 3.16 Å)", "Cl3": "3 Cm (1 at 3.12 and 2 at 3.14 Å) and 2 La at 3.15 Å"}, "shortest_distances_of_other_pairs_Å": {"Cm–Cm": 3.7, "La–Cm": 3.74}, "lowest_mixture_of_other_formulas": [{"formula": "CmOCl", "space_group": "P4/nmm", "share_of_atoms": 0.75, "formation_energy_eV_per_atom": -3.267, "structure_is_by_analogy": true}, {"formula": "LaOCl", "space_group": "P4/nmm", "share_of_atoms": 0.25, "formation_energy_eV_per_atom": -3.51, "structure_is_from": "the Materials Project"}], "energy_above_that_mixture_meV_per_atom": 4}, "notes_on_the_results": {"notes": ["Through its 4 O and 5 Cl, La shares faces with 2 La and 2 Cm, edges with 8 Cm, and corners with 4 Cm. Through its 4 O and 5 Cl, Cm1 shares faces with 2 La and 2 Cm, edges with 8 Cm, and corners with 4 La. Through its 4 O and 5 Cl, Cm2 shares faces with 4 Cm, edges with 4 La and 4 Cm, and corners with 4 Cm.", "The formation energy is relative to double hcp La, antiferromagnetic distorted double hcp Cm, O₂ molecules and Cl₂ molecules.", "The relaxed crystal is itself among the listed phases, one built by analogy with a form of LaGd₃O₄Cl₄."]}, "run_times": {"relaxation_and_ground_state": ["r²SCAN single point, 13 runs (spin-polarised): from 22 s (12 atoms, 32 k-points, light settings) to 1.8 min (12 atoms, 168 k-points) on 4 vCPUs (Intel Xeon), summing to 8.5 min.", "r²SCAN single point, 7 runs (spin-polarised): from 15 s (24 atoms, 24 k-points, light settings) to 2.1 min (24 atoms, 144 k-points) on 16 vCPUs, summing to 5.6 min.", "r²SCAN relaxation, 3 runs (spin-polarised): from 33 s (12 atoms, 54 k-points, 4 steps) to 6.0 min (24 atoms, 144 k-points, 5 steps) on 16 vCPUs (Intel Xeon), summing to 8.5 min.", "r²SCAN single point with band energies, 3 runs (24 atoms, spin-polarised): from 43 s (16 k-points, bands at 12 k-points) to 2.4 min (144 k-points, bands at 57 k-points) on 16 vCPUs, summing to 4.7 min.", "r²SCAN+SOC single point with band energies, 2 runs (24 atoms, 16 k-points): 7.3 min (bands at 12 k-points) and 74 min (with a search for the band edges over many further k-points) on 16 vCPUs (Intel Xeon).", "Together these used 27 vCPU-hours."]}}